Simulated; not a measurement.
{"reaction": "[Co(C₂H₃N₃)₂(H₂O)₄]²⁺ ⇌ [Co(C₂H₂N₃)(C₂H₃N₃)(H₂O)₄]⁺ + H⁺", "what": "Loss of a proton from Co(II) with 2 × 1,2,4-triazole, at a net charge of +2", "ligand": {"name": "1,2,4-triazole", "as_a_neutral_molecule": "C₂H₃N₃", "SMILES_without_its_movable_protons,_and_with_its_donors_numbered": "c1[n:3]c[n-:1][n:2]1"}, "about": "An equilibrium in water at 25 °C and infinite dilution, of the sort that decides what wet etches, cleans and polishes dissolve and keep in solution. A complex here has one central atom, and is given in its lowest form found, with whatever number of bound waters that has. Ions and ligands are crossed to fill series, so many of these species would really precipitate, polymerise or react further, or form too slowly to be seen, and none of that is considered.", "series": ["Loss of a proton from M(II) with 2 × 1,2,4-triazole, at a net charge of +2", "Loss of a proton from Co(II) with 2 × L, at a net charge of +2", "Loss of a proton from Co(II) with n × 1,2,4-triazole, at a net charge of +2", "Loss of a proton from Co(II) with 2 × 1,2,4-triazole, at a net charge of q"], "method": {"solvent": "There are two models of the water, both inside a continuum. The fuller one gives each solute 12 explicit outer waters, beyond any that are bound to its centre. The other has no outer waters. The continuum has no hydrogen bonds, and hydrates small or highly charged ions too weakly, so without outer waters a reaction that neutralises charge is often too favourable by many powers of ten.", "structures": "The learned potential OrbMol-v2, with a cheap continuum and corrections from DFT, searched the number of bound waters, the donors, the protons' places, the shape and the conformation. The lowest forms were then relaxed in B3LYP-D4 by PySCF, in C-PCM water with SMD's radii, with def2-SVP on H to F, def2-TZVP on heavier atoms (less the main groups' f functions), and diffuse functions on N, chalcogens and halogens. They were ranked by their free energy in ωB97M-V, the main method, less 8 kJ/mol for each bound water, which is our estimate of its gain from outer waters. The lowest was given outer waters, as were any close second and any likely form with one or two more bound waters, which may last only among outer ones. The lowest of those was then taken, by that method and the potential's vibrations, or by DFT's own where those were in doubt. It's used in every method. The model with no outer waters uses the form from which that cluster was begun, which needn't be its own lowest. Except under its clusters, a species is described below as it is with no outer waters.", "outer_waters": "The learned potential searched about 250 arrangements of the outer waters on that form, and B3LYP-D4 relaxed the whole of the likeliest cluster in which the solute keeps its protons and ligands. Its vibrations are from one-sided differences of DFT's forces, less the potential's estimate of their anharmonic error. A solute X has the chemical potential of X(H₂O)₁₂, less that of (H₂O)₁₂ at a twelfth of the liquid's concentration. One minimum so stands for the liquid's many arrangements. Bound waters may come off as it relaxes, which leaves more than 12 outer ones, and those further ones are subtracted at water's own chemical potential. The solute's conformation isn't searched again among the waters, so it may keep an inner hydrogen bond that they would really open. A free ligand, or an ion with only water's ligands, usually has the mean of two or three independent searches. Any CCSD(T) value with outer waters is ωB97M-V's, plus what CCSD(T) changes in the reaction without them, in which each proton is for this counted as H₃O⁺ less H₂O. There is none if a species has another form among the waters.", "free_energies": "All methods share the terms for nuclear motion: a rigid rotor with B3LYP-D4's unscaled harmonic vibrations, from differences of its forces, with Grimme's free-rotor entropy for modes under about 100 cm⁻¹. Small imaginary wavenumbers, which waters' nearly free turns often give, count as real. The terms include the spin's multiplicity and the symmetry number, which for a complex and its clusters is that of its donors on the nearest ideal polyhedron, halved if it's chiral and its ligand isn't. A linear complex has the whole molecule's, if that is larger. Other forms, conformers and orbital degeneracy aren't counted. Solutes are at 1 mol/L, and water is the pure liquid.", "energies": "Final energies are single points by PySCF, in the def2-TZVPD basis with density fitting, in SMD's continuum of water at 25 °C, with SMD18's radii for Br and I and at least 2 Å for each metal. Elements past Kr have def2's scalar-relativistic core potentials, and there is no other relativity, no spin–orbit coupling and no counterpoise correction. The second continuum is C-PCM, with 1.2 times the van der Waals radii (1.32 Å for H, and at least 2.4 Å for metals) and no surface tensions. The values in a vacuum are on the same structures. There most ions with two or more negative charges don't bind their last electrons, which only the basis holds in. Open shells are unrestricted. Several fillings of the centre's open shell were tried where its levels lie close.", "water": "With outer waters, a water molecule's chemical potential is the step from (H₂O)₁₂ to (H₂O)₁₃, by the means of about 16 searches of each. Without them, it's that of one molecule in the continuum, at 55.34 mol/L.", "protons": "With outer waters, the proton's chemical potential is calculated, as the step from (H₂O)₁₂ to H⁺(H₂O)₁₂. Without them it isn't calculated: its hydration free energy is −1112.5 kJ/mol, which Tissandier and colleagues derived from measurements (as given by Kelly, Cramer and Truhlar, J. Phys. Chem. B 111, 408).", "properties": "Charges, spins and Wiberg's bond orders are of ωB97M-V's orbitals in SMD, in intrinsic atomic orbitals that are built on the free atoms' Hartree–Fock orbitals. The frontier levels are that calculation's too, where the lowest empty one is often a diffuse state, and the dipole is about the centre of mass.", "tests": "Of 464 species that were searched again with twice the starts, 13 came out over 14 kJ/mol lower with outer waters, which is 2.5 powers of ten in a constant, and 13 as much higher. The largest fall was 25 kJ/mol. Of 925 searches of outer waters on ions that had several, 1 ended over 25 kJ/mol above their middle one, or the lower of two. Such a stray is left out, but wouldn't be noticed in a complex with a ligand, which nearly always has only one. In 189 reactions with no outer waters, ωB97M-V/def2-QZVPPD was 2.9 kJ/mol from the main method on average (4.2% of their free energies' mean size). In 189 reactions with no outer waters, ωB97M-V by Psi4 was 0.9 kJ/mol from the main method on average (1.3% of their free energies' mean size).", "runs": "The runs below include those on rival forms, whose warnings needn't apply to the forms that are used."}, "results": [{"model": "with 12 outer waters", "equation": "[Co(C₂H₃N₃)₂(H₂O)₄]²⁺ ⇌ [Co(C₂H₂N₃)(C₂H₃N₃)(H₂O)₄]⁺ + H⁺", "known_error": "Against 183 pKa values of complexes and oxoacids that were measured, or follow from measured constants, ωB97M-V's values with 12 outer waters were 1.6 powers of ten off on average (26% of their mean size), with a mean error of −0.3. The other methods' average misses were: PBE0-D3(BJ) 2.2, r²SCAN-D4 2.6, CCSD(T) 2.1 (on 81). Between like-charged cases that differ only in the ion or the ligand, the 1548 changes were off by 55% of their measured mean size, and 90% of the 1221 of a power of ten or more had the right sign. Within one oxidation state, the 563 changes were off by 80% of their measured mean size, and 85% of the 362 of a power of ten or more had the right sign. The check of ωB97M-V, whose marks were 2 powers of ten, 50% and 85%, was missed. For the 27 with this case's charges, the mean error was −0.4, with a standard deviation of 1.6. For the 8 with this ion, the mean error was −1.2, with a standard deviation of 1.1. Too few have this ligand to give an error for those.", "scatter": "Independent searches of one solute's outer waters scatter by about 6 kJ/mol, which here is a standard deviation of about 1.4 in the value.", "pKa": {"ωB97M-V": 8.4, "PBE0-D3(BJ)": 6.6, "r²SCAN-D4": 5.9}, "agreement": "The 3 methods agree in sign, and span 2.5, or 30% of ωB97M-V's value. They share the structures and the model of the water, whose errors aren't in that spread."}, {"model": "with no outer waters", "equation": "[Co(C₂H₃N₃)₂(H₂O)₄]²⁺ ⇌ [Co(C₂H₂N₃)(C₂H₃N₃)(H₂O)₄]⁺ + H⁺", "known_error": "Against 184 pKa values of complexes and oxoacids that were measured, or follow from measured constants, ωB97M-V's values with no outer waters were 3.7 powers of ten off on average (61% of their mean size), with a mean error of −1.6. The other methods' average misses were: PBE0-D3(BJ) 3.7, r²SCAN-D4 3.6, LC-ωPBE-D3(BJ) 3.8, CCSD(T) 4.3 (on 98). Between like-charged cases that differ only in the ion or the ligand, the 1583 changes were off by 91% of their measured mean size, and 87% of the 1256 of a power of ten or more had the right sign. Within one oxidation state, the 564 changes were off by 118% of their measured mean size, and 85% of the 363 of a power of ten or more had the right sign. The check of ωB97M-V, whose marks were 2 powers of ten, 50% and 85%, was missed. For the 27 with this case's charges, the mean error was −3.1, with a standard deviation of 2.6. For the 8 with this ion, the mean error was −1.5, with a standard deviation of 2.3. Too few have this ligand to give an error for those.", "pKa": {"ωB97M-V": 4.9, "PBE0-D3(BJ)": 7.2, "r²SCAN-D4": 5.8, "LC-ωPBE-D3(BJ)": 8.4}, "agreement": "The 4 methods agree in sign, and span 3.5, or 71% of ωB97M-V's value. They share the structures and the model of the water, whose errors aren't in that spread.", "in_another_continuum": {"ωB97M-V in C-PCM": 3.6}}], "free_energy's_parts_kJ_per_mol": {"ωB97M-V energy in a vacuum": 735.3, "ωB97M-V SMD solvation": 458.6, "the protons' cited hydration": -1112.5, "B3LYP-D4 nuclear motion, with spin and symmetry": -53.5, "total with no outer waters": 27.8, "ωB97M-V change to the model with outer waters": 20.1, "total with 12 outer waters": 48.0}, "species": [{"species": "[Co(C₂H₃N₃)₂(H₂O)₄]²⁺", "spin": "quartet", "spins_tried": ["quartet"], "ωB97M-V_⟨S²⟩": 3.755, "coordination_number": 6, "shape": "octahedral", "opposite_each_other": ["H₂O and H₂O", "H₂O and ring N (like atom 1) of C₂H₃N₃", "H₂O and ring N (like atom 3) of C₂H₃N₃"], "bonds_to_the_centre": [{"donor": "ring N (like atom 3) of C₂H₃N₃", "B3LYP-D4_lengths_Å": [2.093], "ωB97M-V_bond_orders": [0.21]}, {"donor": "ring N (like atom 1) of C₂H₃N₃", "B3LYP-D4_lengths_Å": [2.101], "ωB97M-V_bond_orders": [0.21]}, {"donor": "H₂O", "B3LYP-D4_lengths_Å": [2.136, 2.152, 2.161, 2.188], "ωB97M-V_bond_orders": [0.15, 0.15, 0.14, 0.14]}], "ωB97M-V_charges_e": {"Co": 1.41, "C₂H₃N₃, on average": 0.15, "H₂O, on average": 0.07}, "ωB97M-V_spin_on_the_centre": 2.78, "the_ligands'_movable_protons_are_on": {"ring N (like atom 1)": 1, "ring N (like atom 3)": 1}, "most_positive_proton": {"on": "O", "ωB97M-V_charge_e": 0.434, "B3LYP-D4_bond_length_Å": 0.971}, "ωB97M-V_levels_eV": {"highest filled": -10.289, "lowest empty": 0.496}, "ωB97M-V_dipole_D": 10.8, "ωB97M-V_SMD_solvation_energy_kJ_per_mol": -789.4, "B3LYP-D4_zero_point_energy_kJ_per_mol": 584.6, "symmetry_number": 1, "searched": {"relaxations by the learned potential": 264, "constitutions ranked by DFT": 30, "forms that DFT began to relax": 9}, "other_forms": [{"form": "[Co(C₂H₃N₃)₂(H₂O)₄]²⁺", "spin": "quartet", "shape": "octahedral", "donors": {"ring N (like atom 1) of C₂H₃N₃": 2, "H₂O": 4}, "the_ligands'_movable_protons_are_on": {"ring N (like atom 3)": 2}, "free_energy_above_it_with_no_outer_waters_kJ_per_mol": {"ωB97M-V": 4.2, "PBE0-D3(BJ)": 2.6, "r²SCAN-D4": 1.8, "LC-ωPBE-D3(BJ)": 4.1}}, {"form": "[Co(C₂H₃N₃)₂(H₂O)₃]²⁺", "spin": "quartet", "shape": "trigonal bipyramidal", "donors": {"ring N (like atom 1) of C₂H₃N₃": 2, "H₂O": 3}, "the_ligands'_movable_protons_are_on": {"ring N (like atom 3)": 2}, "free_energy_above_it_with_no_outer_waters_kJ_per_mol": {"ωB97M-V": 21.4, "PBE0-D3(BJ)": 15.6, "r²SCAN-D4": 18.9, "LC-ωPBE-D3(BJ)": 15.7}}], "B3LYP-D4_harmonic_wavenumbers_cm⁻¹": "30 34 51 55 78 82 104 123 124 130 142 148 161 176 178 183 196 208 209 230 265 287 295 321 336 368 406 428 532 539 556 630 642 652 673 694 701 705 790 880 899 904 910 981 988 990 1017 1073 1084 1124 1148 1163 1197 1228 1292 1337 1346 1425 1442 1511 1546 1567 1576 1578 1582 1584 1596 3276 3285 3286 3292 3451 3580 3582 3752 3754 3755 3798 3828 3831 3832", "B3LYP-D4_atoms_Å": "Co 0.000 0.000 0.000; C 1.423 -0.812 2.633; N 0.647 0.058 1.989; C 0.400 1.037 2.910; N 0.980 0.810 4.072; N 1.621 -0.363 3.874; H 1.840 -1.736 2.238; H -0.210 1.915 2.708; C -0.369 4.122 -0.331; N 0.932 4.079 -0.725; C 1.287 2.773 -0.722; N 0.250 2.058 -0.343; N -0.798 2.906 -0.094; H -0.947 5.039 -0.233; H 2.270 2.392 -0.989; O -0.672 -0.155 -2.048; O -0.455 -2.090 0.236; O -2.004 0.581 0.659; O 1.939 -0.558 -0.701; H 2.169 -0.798 4.618; H 1.524 4.872 -0.978; H -1.379 0.461 -2.301; H -0.970 -1.028 -2.351; H -0.646 -2.587 -0.575; H -1.194 -2.282 0.836; H -2.719 0.205 0.122; H -1.997 1.546 0.459; H 2.035 -0.558 -1.667; H 2.245 -1.433 -0.411", "forms_compared_with_outer_waters": {"about": "Each is from its own search, and as DFT left it. Their free energies are by ωB97M-V and the learned potential's vibrations, and are unsure by about 10 kJ/mol. ", "forms": [{"form": "[Co(C₂H₃N₃)₂(H₂O)₄]²⁺", "spin": "quartet", "shape": "octahedral", "donors": {"ring N (like atom 3) of C₂H₃N₃": 1, "ring N (like atom 1) of C₂H₃N₃": 1, "H₂O": 4}, "the_ligands'_movable_protons_are_on": {"ring N (like atom 1)": 1, "ring N (like atom 3)": 1}, "free_energy_kJ_per_mol": 0}, {"form": "[Co(C₂H₃N₃)₂(H₂O)₄]²⁺", "spin": "quartet", "shape": "octahedral", "donors": {"ring N (like atom 1) of C₂H₃N₃": 2, "H₂O": 4}, "the_ligands'_movable_protons_are_on": {"ring N (like atom 3)": 2}, "free_energy_kJ_per_mol": 16}]}, "its_clusters_with_outer_waters": [{"hydrogen_bonds_given_to_the_outer_waters": 9, "hydrogen_bonds_taken_from_them": 4, "ωB97M-V_charge_on_them_e": 0.42, "B3LYP-D4_bonds_to_the_centre_Å": {"ring N (like atom 3) of C₂H₃N₃": [2.106], "ring N (like atom 1) of C₂H₃N₃": [2.108], "H₂O": [2.134, 2.157, 2.187, 2.194]}, "ωB97M-V_chemical_potential_less_that_with_no_outer_waters_kJ_per_mol": -20.1}], "the_first_cluster's_B3LYP-D4_atoms_Å": "Co 0.000 0.000 0.000; C 1.563 -0.585 2.639; N 0.726 0.205 1.966; C 0.405 1.185 2.857; N 0.996 1.034 4.028; N 1.725 -0.094 3.869; H 2.048 -1.486 2.269; H -0.268 2.009 2.629; C -0.728 4.080 -0.661; N 0.616 4.107 -0.845; C 1.030 2.827 -0.707; N -0.010 2.059 -0.451; N -1.127 2.851 -0.420; H -1.370 4.958 -0.714; H 2.061 2.495 -0.792; O -0.697 -0.382 -2.006; O -0.258 -2.152 0.342; O -1.965 0.264 0.923; O 2.000 -0.279 -0.687; H 2.314 -0.471 4.642; H 1.209 4.941 -1.056; H -1.459 0.115 -2.399; H -0.936 -1.337 -2.105; H -0.778 -2.566 -0.391; H -0.781 -2.280 1.166; H -2.789 -0.043 0.445; H -2.122 1.198 1.132; H 2.064 -0.168 -1.665; H 2.303 -1.197 -0.486; O 1.628 0.181 -3.365; H 1.867 -0.517 -3.993; H 0.716 -0.042 -3.062; O 2.142 6.360 -1.410; H 2.653 6.291 -2.232; H 2.802 6.567 -0.729; O -1.540 -2.961 -1.908; H -2.451 -2.709 -2.184; H -1.209 -3.632 -2.550; O -1.906 -1.924 2.562; H -1.543 -1.880 3.459; H -1.913 -0.999 2.224; O -2.880 0.714 -3.185; H -2.800 1.205 -4.016; H -3.280 1.336 -2.519; O -3.914 -1.743 -2.575; H -4.661 -2.057 -3.107; H -3.621 -0.892 -2.982; O -4.274 -0.530 -0.109; H -4.219 -1.037 -0.951; H -4.499 -1.188 0.593; O -3.798 2.157 -1.108; H -2.899 2.365 -0.753; H -4.095 1.370 -0.612; O 3.281 -1.052 5.985; H 4.234 -1.058 5.802; H 3.077 -1.964 6.246; O 2.392 -2.871 0.129; H 2.516 -3.537 -0.564; H 1.418 -2.812 0.260; O -4.602 -2.303 1.984; H -3.661 -2.287 2.275; H -4.767 -3.219 1.715; O -0.485 -4.828 -3.626; H -1.038 -5.617 -3.740; H -0.353 -4.494 -4.528"}, {"species": "[Co(C₂H₂N₃)(C₂H₃N₃)(H₂O)₄]⁺", "spin": "quartet", "spins_tried": ["quartet"], "ωB97M-V_⟨S²⟩": 3.755, "coordination_number": 6, "shape": "octahedral", "opposite_each_other": ["H₂O and H₂O", "H₂O and ring N (like atom 1) of C₂H₂N₃", "H₂O and ring N (like atom 1) of C₂H₃N₃"], "bonds_to_the_centre": [{"donor": "ring N (like atom 1) of C₂H₂N₃", "B3LYP-D4_lengths_Å": [2.061], "ωB97M-V_bond_orders": [0.24]}, {"donor": "ring N (like atom 1) of C₂H₃N₃", "B3LYP-D4_lengths_Å": [2.106], "ωB97M-V_bond_orders": [0.21]}, {"donor": "H₂O", "B3LYP-D4_lengths_Å": [2.162, 2.169, 2.17, 2.19], "ωB97M-V_bond_orders": [0.15, 0.14, 0.14, 0.14]}], "ωB97M-V_charges_e": {"Co": 1.39, "C₂H₃N₃": 0.17, "C₂H₂N₃": -0.76, "H₂O, on average": 0.05}, "ωB97M-V_spin_on_the_centre": 2.78, "the_ligands'_movable_protons_are_on": {"ring N (like atom 3)": 1}, "most_positive_proton": {"on": "O", "ωB97M-V_charge_e": 0.431, "B3LYP-D4_bond_length_Å": 0.971}, "ωB97M-V_levels_eV": {"highest filled": -9.393, "lowest empty": 0.579}, "ωB97M-V_dipole_D": 10.99, "ωB97M-V_SMD_solvation_energy_kJ_per_mol": -330.9, "B3LYP-D4_zero_point_energy_kJ_per_mol": 548.7, "symmetry_number": 1, "searched": {"relaxations by the learned potential": 264, "constitutions ranked by DFT": 32, "forms that DFT began to relax": 9}, "other_forms": [{"form": "[Co(C₂H₂N₃)(C₂H₃N₃)(H₂O)₃]⁺", "spin": "quartet", "shape": "trigonal bipyramidal", "donors": {"ring N (like atom 1) of C₂H₂N₃": 1, "ring N (like atom 1) of C₂H₃N₃": 1, "H₂O": 3}, "the_ligands'_movable_protons_are_on": {"ring N (like atom 3)": 1}, "free_energy_above_it_with_no_outer_waters_kJ_per_mol": {"ωB97M-V": 12.9, "PBE0-D3(BJ)": 7.8, "r²SCAN-D4": 10.6, "LC-ωPBE-D3(BJ)": 6.3}}, {"form": "[Co(C₂H₃N₃)₂(OH)(H₂O)]⁺", "spin": "quartet", "shape": "tetrahedral", "donors": {"ring N (like atom 1) of C₂H₃N₃": 1, "ring N (like atom 3) of C₂H₃N₃": 1, "OH": 1, "H₂O": 1}, "the_ligands'_movable_protons_are_on": {"ring N (like atom 3)": 1, "ring N (like atom 1)": 1}, "free_energy_above_it_with_no_outer_waters_kJ_per_mol": {"ωB97M-V": 20.6, "PBE0-D3(BJ)": 11.0, "r²SCAN-D4": 15.5, "LC-ωPBE-D3(BJ)": 1.0}}], "B3LYP-D4_harmonic_wavenumbers_cm⁻¹": "66i 30 38 43 57 79 87 113 114 115 132 141 166 171 181 198 206 219 234 264 286 294 305 328 378 380 393 507 520 540 547 629 676 696 703 704 778 878 887 892 902 915 980 989 993 1031 1072 1094 1124 1147 1188 1215 1228 1316 1334 1344 1428 1441 1529 1544 1566 1581 1583 1585 1585 3190 3238 3248 3284 3290 3462 3580 3751 3754 3799 3802 3827 3831", "B3LYP-D4_atoms_Å": "Co 0.000 0.000 0.000; C -3.844 0.649 1.470; N -3.257 0.475 2.685; C -1.948 0.233 2.444; N -1.749 0.259 1.144; N -2.943 0.522 0.525; H -4.902 0.860 1.328; H -1.195 0.050 3.207; C 2.777 0.859 2.880; N 2.589 -0.387 3.374; C 1.679 -0.898 2.527; N 1.332 -0.030 1.572; N 2.045 1.113 1.799; H 3.458 1.592 3.314; H 1.260 -1.902 2.590; O -0.350 -2.138 0.089; O -1.353 0.223 -1.672; O 0.494 2.131 -0.117; O 1.560 -0.429 -1.447; H -3.712 0.519 3.598; H 0.286 -2.673 -0.414; H -1.224 -2.420 -0.224; H -1.161 0.978 -2.252; H -2.209 0.432 -1.230; H 0.906 2.396 -0.954; H 1.232 2.103 0.556; H 2.394 -0.688 -1.024; H 1.790 0.315 -2.026", "its_clusters_with_outer_waters": [{"hydrogen_bonds_given_to_the_outer_waters": 8, "hydrogen_bonds_taken_from_them": 6, "ωB97M-V_charge_on_them_e": 0.1, "B3LYP-D4_bonds_to_the_centre_Å": {"ring N (like atom 1) of C₂H₂N₃": [2.096], "ring N (like atom 1) of C₂H₃N₃": [2.145], "H₂O": [2.129, 2.174, 2.178, 2.196]}, "ωB97M-V_chemical_potential_less_that_with_no_outer_waters_kJ_per_mol": -7.0}], "the_first_cluster's_B3LYP-D4_atoms_Å": "Co 0.000 0.000 0.000; C -2.497 0.094 3.411; N -1.458 0.836 3.876; C -0.644 1.028 2.818; N -1.152 0.433 1.757; N -2.331 -0.154 2.131; H -3.335 -0.240 4.021; H 0.290 1.582 2.859; C 3.221 0.569 2.472; N 2.701 -0.454 3.190; C 1.755 -0.938 2.364; N 1.686 -0.261 1.219; N 2.641 0.719 1.285; H 4.029 1.212 2.821; H 1.091 -1.768 2.603; O -0.570 -2.095 0.166; O -1.658 0.200 -1.321; O 0.560 2.123 -0.029; O 1.185 -0.344 -1.790; H -1.217 1.096 4.860; H -0.073 -2.622 -0.505; H -1.519 -2.219 -0.027; H -1.959 1.139 -1.489; H -2.429 -0.312 -0.978; H 0.904 2.512 -0.877; H 1.347 2.094 0.552; H 2.047 0.158 -1.743; H 0.748 -0.082 -2.619; O 1.167 -3.109 -1.686; H 0.822 -3.483 -2.510; H 1.307 -2.153 -1.874; O -3.357 0.801 -5.038; H -3.890 0.057 -5.355; H -2.538 0.392 -4.671; O -1.021 -0.233 -3.904; H -0.827 -1.149 -4.153; H -1.306 -0.251 -2.955; O -2.313 2.704 -1.888; H -3.238 2.728 -2.234; H -2.269 3.180 -1.027; O -4.662 2.428 -3.239; H -5.330 1.900 -2.777; H -4.243 1.804 -3.885; O -0.321 1.248 6.346; H 0.542 0.791 6.176; H -0.085 2.152 6.606; O 3.396 1.126 -1.402; H 2.957 1.942 -1.723; H 3.237 1.118 -0.424; O 2.050 -0.078 5.870; H 2.094 -0.925 6.339; H 2.330 -0.282 4.935; O -0.414 2.542 -3.886; H -1.106 2.679 -3.198; H -0.445 1.580 -4.052; O -3.335 -1.475 -0.027; H -3.159 -1.033 0.851; H -4.284 -1.660 -0.070; O 1.653 3.140 -2.285; H 0.948 2.937 -2.961; H 1.764 4.102 -2.293; O -1.650 3.670 0.611; H -2.152 3.227 1.311; H -0.835 3.126 0.506"}], "run_times": ["a search by a learned potential (OrbMol-v2, with a cheap continuum), with single points and forces by B3LYP-D4 in C-PCM water in PySCF, 2 runs (28 to 32 atoms): 1,836 to 1,873 s each on 16 vCPUs (AMD EPYC, Intel Xeon).", "relaxation of the likeliest forms by B3LYP-D4 in C-PCM water, in PySCF, 3 runs (26 to 29 atoms): 608 to 3,075 s each on 16 vCPUs (AMD EPYC, Intel Xeon).", "a search by a learned potential (OrbMol-v2, with a cheap continuum), with single points by B3LYP-D4 in C-PCM water in PySCF (3 atoms): 18 s on 8 vCPUs (AMD EPYC).", "relaxation of the likeliest forms by B3LYP-D4 in C-PCM water, in PySCF (3 atoms): 17 s on 4 vCPUs (AMD EPYC).", "vibrations by B3LYP-D4 in C-PCM water, in PySCF (3 atoms): 5 s on 4 vCPUs (AMD EPYC).", "def2-TZVPD single points in PySCF, in four functionals in SMD water, and in ωB97M-V also in C-PCM and a vacuum, 2 runs (3 to 22 atoms): 11 to 1,132 s each on 4 vCPUs (AMD EPYC, Intel Xeon).", "def2-TZVPD single points in PySCF, in four functionals in SMD water, and in ωB97M-V also in C-PCM and a vacuum, 8 runs (25 to 29 atoms): 863 to 1,387 s each on 8 vCPUs (AMD EPYC, Intel Xeon).", "vibrations by B3LYP-D4 in C-PCM water, in PySCF, 3 runs (28 to 29 atoms): 1,078 to 1,176 s each on 32 vCPUs (AMD EPYC).", "vibrations by B3LYP-D4 in C-PCM water, in PySCF, 4 runs (22 to 26 atoms): 931 to 1,587 s each on 16 vCPUs (AMD EPYC).", "a search of outer waters by a learned potential (OrbMol-v2, with a cheap continuum), 3 runs (64 to 65 atoms): 1,667 to 1,861 s each on 32 vCPUs (AMD EPYC).", "relaxation with outer waters by B3LYP-D4 in C-PCM water, in PySCF, 3 runs (64 to 65 atoms): 2,229 to 3,743 s each on 32 vCPUs (AMD EPYC, Intel Xeon).", "def2-TZVPD single points in PySCF, in three functionals in SMD water, 3 runs (64 to 65 atoms): 1,689 to 1,928 s each on 32 vCPUs (AMD EPYC, Intel Xeon).", "vibrations with outer waters by B3LYP-D4 in C-PCM water, in PySCF, 12 runs (64 to 65 atoms): 2,545 to 4,436 s each on 32 vCPUs (AMD EPYC, Intel Xeon)."]}